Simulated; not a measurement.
{"formula": "NaBa4Am3O12", "space_group": "Im-3m", "property": "relaxed structure and formation energy", "method": {"name": "r²SCAN", "program": "dft", "known_error": "On compounds of Pa to Cm in our tests, with or without rVV10, it missed over 50 measured formation enthalpies by 0.07 to 0.08 eV per atom and 147 volumes by 2.2% on average."}, "notes": ["DFT took every step of the relaxation. No distortion of lower symmetry was looked for, except any that an order of spins or orbitals brings, so the crystal may be unstable against one.", "The values with spin–orbit coupling rest on a further run, with no atom moved and the spins started along c. All the others leave it out. With Pa to Cm we haven't tested the coupling's effect on the formation energy against measurement, and it can differ much between functionals and between programs.", "The hull is built from a list of measured and predicted phases of these elements, in the same method. Most of those were relaxed by a learned potential and then loosely by DFT, which in a few left the potential's cell as it was.", "In our tests the cohesive energies of Th to Cm missed by up to 1 eV per atom.", "The density takes Am's mass number as 243.", "A label such as O1 counts that element's sites, in the structure's order.", "Our list of phases has no other structure of this formula, so none was compared.", "Nearly all the compounds of Am from which the hull is built are copies of like elements' compounds, so a missing competing phase is likelier than usual.", "A partly filled 5f shell has several states in r²SCAN, and a calculation can end in one that is up to 0.1 eV per atom above the lowest, with another gap and another ranking of the magnetic orders. In our tests against measurement, r²SCAN bound trivalent americium too weakly, by about 0.8 eV for each Am atom, and tetravalent by 0.4. So it can make americium divalent where it really isn't.", "The moments on americium are the spins alone, without the orbital moment, which opposes the spin and is usually as large or larger. The real moments on americium, and their order, may be quite different, or they may vanish.", "Americium has no stable isotope, so this crystal is radioactive.", "With spin–orbit coupling a gap in r²SCAN is usually too narrow, so it needn't be nearer the real one than the gap without.", "r²SCAN can choose the wrong magnetic order, or give one to a crystal that really has none."], "caution": "Some of these results are doubtful; see the notes after them.", "values": {"formation_energy_eV_per_atom": -2.826, "energy_above_hull_meV_per_atom": 0, "cohesive_energy_eV_per_atom": 5.34, "band_gap_eV": 1.39, "density_g_per_cm3": 7.65, "volume_Å3_per_atom": 16.22, "magnetic_order": "antiferromagnetic", "kind_of_order_is_decided_in_this_method": true, "net_moment_μB_per_formula_unit": 0.0, "formation_energy_with_spin_orbit_eV_per_atom": -2.919, "band_gap_with_spin_orbit_eV": 1.09, "dimensions_of_bonding": 3, "is_polar": false, "nearest_neighbours_Å": {"Am–O": 2.0, "Na–O": 2.33, "Ba–O": 3.06}, "neighbours": {"Na": "6 O at 2.33 Å [NaO₆ octahedron]", "Ba": "12 O (6 at 3.06 and 6 at 3.07 Å) [BaO₁₂ cuboctahedron]", "Am": "6 O (2 at 2.00 and 4 at 2.16 Å) [AmO₆ octahedron]", "O1": "2 Am at 2.16 Å (180° apart) and 4 Ba at 3.06 Å", "O2": "1 Am at 2.00 Å, 1 Na at 2.33 Å and 4 Ba at 3.07 Å"}, "shortest_distances_of_other_pairs_Å": {"Na–Ba": 3.75, "Ba–Am": 3.75}, "lowest_mixture_of_other_formulas": [{"formula": "Ba17Am11O42", "space_group": "P-1", "share_of_atoms": 0.424, "formation_energy_eV_per_atom": -2.955, "structure_is_by_analogy": true}, {"formula": "Ba2AmO5", "space_group": "C2/c", "share_of_atoms": 0.242, "formation_energy_eV_per_atom": -2.741, "structure_is_by_analogy": true}, {"formula": "Ba2Am2O7", "space_group": "Imma", "share_of_atoms": 0.2, "formation_energy_eV_per_atom": -2.86, "structure_is_by_analogy": true}, {"formula": "Na3AmO4", "space_group": "Fmmm", "share_of_atoms": 0.133, "formation_energy_eV_per_atom": -2.19, "structure_is_by_analogy": true}], "energy_above_that_mixture_meV_per_atom": -44}, "structure": {"cell": {"a": 8.656}, "sites": [["Na", "2a", 0, 0, 0], ["Ba", "8c", 0.25, 0.25, 0.25], ["Am", "6b", 0, 0.5, 0.5], ["O", "12d", 0.25, 0, 0.5], ["O", "12e", 0.2695, 0, 0]], "relaxed_in": "r²SCAN", "before_relaxation": {"source": "a guess, made by putting other elements into another crystal's structure, with its cell estimated from like compounds, by learned potentials and a fit to DFT's volumes", "left_out_as_compressed": true, "compared_with": "the relaxed cell, which is over 3% larger"}}, "notes_on_the_results": {"notes": ["Through its 6 O, Na shares faces with 8 Ba, and corners with 6 Am. Through its 12 O, Ba shares faces with 2 Na, 6 Ba and 6 Am, and corners with 12 Ba. Through its 6 O, Am shares faces with 8 Ba, and corners with 2 Na and 4 Am (Am–O–Am 180°).", "The formation energy is relative to bcc Na, bcc Ba, distorted double hcp Am (antiferromagnetic in r²SCAN, unlike the real metal) and O₂ molecules.", "The relaxed crystal is itself among the listed phases, one built by analogy with a form of NaBa₄U₃O₁₂.", "Whether the band gap is direct is left open, since the calculated cell, of 40 atoms, is nearly 8 copies of a smaller one, whose bands it folds together. r²SCAN puts the filled 5f levels of americium too high and the empty ones too low, so the real gap may be much wider than r²SCAN's, as it was by 1.5 to 2 eV in our tests of three dioxides.", "Its band edges weren't searched for again with spin–orbit coupling, so its gap with that may be too wide."]}, "run_times": {"relaxation_and_ground_state": ["r²SCAN single point, 4 runs (20 atoms, spin-polarised): from 31 s (32 k-points) to 51 s (5×5×5 k-mesh) on 4 vCPUs (Intel Xeon), summing to 2.7 min.", "r²SCAN single point, 8 runs (spin-polarised): from 22 s (20 atoms, 32 k-points) to 70 s (40 atoms, 32 k-points, light settings) on 16 vCPUs (Intel Xeon), summing to 4.5 min.", "r²SCAN relaxation (20 atoms, 4×4×4 k-mesh, spin-polarised, 8 steps): 46 s on 16 vCPUs (Intel Xeon).", "r²SCAN single point with band energies, 4 runs (40 atoms, spin-polarised): from 32 s (3×3×3 k-mesh, bands at 9 k-points) to 89 s (54 k-points, bands at 45 k-points) on 16 vCPUs (Intel Xeon), summing to 3.8 min.", "r²SCAN+SOC single point with band energies (40 atoms, 3×3×3 k-mesh, bands at 9 k-points): 12 min on 16 vCPUs (Intel Xeon).", "Together these used 5.8 vCPU-hours."]}}